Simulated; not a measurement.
{"formula": "Cs2PdBr6", "space_group": "Fm-3m", "property": "refractive index and optical absorption", "method": {"name": "r²SCAN+rVV10 by independent particles, moved to HSE06's gap, without excitons, local fields, phonons or spin–orbit coupling", "program": "dft", "known_error": "In our tests on 54 crystals with direct gaps over 1.2 eV, it missed the refractive index measured below the gap by 3% on average, while Abbe numbers were about a quarter too high, and absorption near the edge was often only half the measured."}, "notes": ["The onsets share the error of HSE06's gap. In our tests on nine compounds of Pd, Pt or Ir without moments, none an oxide, fluoride or chloride, HSE06 missed the measured gap by 0.3 eV on average, either way."], "caution": "Some of these results are doubtful; see the notes after them.", "structure": {"cell": {"a": 10.559}, "sites": [["Cs", "8c", 0.25, 0.25, 0.25], ["Pd", "4a", 0, 0, 0], ["Br", "24e", 0.2361, 0, 0]], "relaxed_in": "r²SCAN+rVV10", "starting_structure": "a calculated one from the Materials Project"}, "values": {"refractive_index_at_long_wavelengths": 2.26, "electronic_permittivity": 5.13, "refractive_index_at_589_nm": 3.13, "abbe_number": null, "onset_of_direct_absorption_at_1_per_μm_eV": 2.06, "onset_above_band_gap_eV": 0.56, "onset_of_direct_absorption_at_10_per_μm_eV": 2.22, "direct_absorption_at_589_nm_per_μm": 3.8, "efficiency_of_an_ideal_solar_cell_0.5_μm_thick_by_direct_absorption_percent": 14.8}, "ground_state": {"method": "r²SCAN+rVV10", "program": "dft", "energy_above_hull_meV_per_atom": 0, "magnetic_order": "none"}, "notes_on_the_results": {"notes": ["Every transition is moved up by 0.75 eV, which makes the least direct gap 1.52 eV, as in HSE06. The band gap in HSE06 is 1.50 eV, and without phonons nothing is absorbed between the two.", "The transition across r²SCAN+rVV10's least direct gap, at X, is forbidden or nearly so: its Kane energy 2|p|²/m is under 0.01 eV. The first transition at that point whose mean Kane energy is 1 eV or more lies 2.23 eV higher.", "Direct absorption that is under 1 per μm, but can still matter in a thick piece, begins at the least direct gap of 1.52 eV.", "Up to 9 eV, the mean ε₂, smoothed by 0.1 eV, has peaks of 9.0 at 2.5 eV and 6.1 at 4.3 eV.", "Light of 589 nm lies above the direct gap, so the index there is the real part of a complex one, which we haven't tested and which can change fast with the wavelength. The index rises by 0.0184 from 656 to 486 nm, for an Abbe number of 116.1, which doesn't count, since the crystal absorbs at or near those wavelengths.", "Sunlight (AM1.5G) offers 29.1 mA/cm² above the band gap of 1.50 eV, of which a film 500 nm thick on a mirror, with no reflection at its front, absorbs 13.7. With only the radiative loss of a perfect absorber with that gap, a film's efficiency would be 14.8%.", "Spin–orbit coupling, which is left out, narrows the band gap by 0.08 eV, and may move the onsets by as much.", "The remaining notes are on the crystal's structure and ground state.", "In our tests on compounds of Rh, Ir, Pd, Pt or Au with oxygen or a halogen, so narrow a gap in r²SCAN+rVV10 was typically 45 to 65% narrower than HSE06's, which may itself be too wide."]}, "run_times": {"this_property": ["HSE06 single point (9 atoms, 4×4×4 k-mesh): 10 s on 16 vCPUs (Intel Xeon).", "r²SCAN+rVV10 single point with independent-particle optics (9 atoms, 5×5×5 k-mesh, 96 bands, k·p interpolation between the k-points): 31 s on 4 vCPUs (Intel Xeon).", "r²SCAN+rVV10 single point with independent-particle optics (9 atoms, 5×5×5 k-mesh, 1 k-point for the optics, 21 empty bands): 22 s on 4 vCPUs (Intel Xeon).", "Together these used 6.2 vCPU-minutes."]}}